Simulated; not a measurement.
{"formula": "AgMn3O8", "space_group": "C2/m", "property": "relaxed structure and formation energy", "method": {"name": "r²SCAN+U (U = 1.7 eV on Mn)", "program": "dft", "known_error": "On oxides and halides with a U in our tests, it missed measured formation enthalpies by 0.03 eV per atom and volumes by 1% on average. Its competing phases and elements may have used any of our builds. Put on one zero, their energies agreed within 0.13 meV per atom in nine of ten, but about one magnetic run in fifty ended in another state."}, "notes": ["A learned potential took the relaxation's first steps, and DFT finished it. No distortion of lower symmetry was looked for, except any that an order of spins or orbitals brings, so the crystal may be unstable against one.", "The hull is built from a list of measured and predicted phases of these elements, in the same method. Most of those were relaxed by a learned potential and then loosely by DFT, which in a few left the potential's cell as it was.", "The energies of the metals with a U, and of O₂, F₂ and Cl₂, each have a shift that is fitted to measured formation enthalpies.", "A label such as Mn1 counts that element's sites, in the structure's order.", "The formation energy is relative to fcc Ag, Mn's fitted energy and O₂'s fitted energy.", "Our list of phases has no other structure of this formula, so none was compared.", "r²SCAN+U can choose the wrong magnetic order, or give one to a crystal that really has none."], "caution": "Some of these results are doubtful; see the notes after them.", "structure": {"cell": {"a": 8.058, "b": 5.51, "c": 6.746, "beta": 91.73}, "sites": [["Ag", "2a", 0, 0, 0], ["Mn", "2c", 0, 0, 0.5], ["Mn", "4i", 0.36, 0, 0.2759], ["O", "4i", 0.2314, 0, 0.4681], ["O", "4i", 0.2563, 0, 0.0643], ["O", "8j", 0.0254, 0.2405, 0.7065]], "relaxed_in": "r²SCAN+U (U = 1.7 eV on Mn)", "before_relaxation": {"source": "a guess, made by putting other elements into another crystal's structure, and relaxing or resizing it with learned potentials", "space_group": "C2/m", "cell": {"a": 8.204, "b": 5.412, "c": 6.804, "beta": 92.61}, "sites": [["Ag", "2a", 0, 0, 0], ["Mn", "2c", 0, 0, 0.5], ["Mn", "4i", 0.3543, 0, 0.2812], ["O", "4i", 0.2265, 0, 0.4675], ["O", "4i", 0.2542, 0, 0.0699], ["O", "8j", 0.0288, 0.2415, 0.7008]]}}, "values": {"formation_energy_eV_per_atom": -1.177, "energy_above_hull_meV_per_atom": 238, "band_gap_eV": 0.0, "states_at_fermi_level_per_eV_per_atom": 0.16, "unenhanced_sommerfeld_coefficient_mJ_per_K2_per_mol_of_atoms": 0.38, "density_g_per_cm3": 4.44, "volume_Å3_per_atom": 12.47, "magnetic_order": "ferrimagnetic", "kind_of_order_is_decided_in_this_method": false, "net_moment_μB_per_formula_unit": 6.0, "dimensions_of_bonding": 3, "is_polar": false, "nearest_neighbours_Å": {"Mn–O": 1.63, "Ag–O": 2.1}, "neighbours": {"Ag": "6 O (2 at 2.10 and 4 at 2.40 Å, the nearest two 180° apart)", "Mn1": "6 O (2 at 1.88 and 4 at 1.93 Å) [MnO₆ octahedron, angles 87 to 93°]", "Mn2": "4 O (1 at 1.63, 1 at 1.68 and 2 at 1.70 Å) [MnO₄ tetrahedron, angles 107 to 114°]", "O1": "2 Mn at 1.68 and 1.88 Å (136° apart)", "O2": "1 Mn at 1.63 Å and 1 Ag at 2.10 Å (Mn–O–Ag 131°)", "O3": "2 Mn at 1.70 and 1.93 Å (132° apart) and 1 Ag at 2.40 Å"}, "shortest_distances_of_other_pairs_Å": {"Mn–Mn": 3.31, "Ag–Mn": 3.37}, "lowest_mixture_of_other_formulas": [{"formula": "MnO2", "space_group": "P4_2/mnm", "share_of_atoms": 0.75, "formation_energy_eV_per_atom": -1.836, "structure_is_from": "the Materials Project"}, {"formula": "AgO", "space_group": "P2_1/c", "share_of_atoms": 0.167, "formation_energy_eV_per_atom": -0.23, "structure_is_from": "the Materials Project"}, {"formula": "O2", "share_of_atoms": 0.083}], "energy_above_that_mixture_meV_per_atom": 238}, "notes_on_the_results": {"notes": ["The states at the Fermi level are averaged over about 0.1 eV. Its bands overlap so little that this average may be what gives it most of them, so they and the Sommerfeld coefficient are only rough.", "Through its 6 O, Ag shares edges with 2 Mn, and corners with 6 Mn. Through its 6 O, Mn1 shares edges with 2 Ag, and corners with 6 Mn (Mn–O–Mn 132 to 136°). Through its 4 O, Mn2 shares corners with 3 Ag and 3 Mn (Mn–O–Mn 132 to 136°).", "The relaxed crystal is itself among the listed phases, one built by analogy with a form of AgCr₃O₈.", "The magnetic order is undecided, since the lowest states are too close to rank with confidence.", "The gap depends on the order: in r²SCAN+U and on the same k-points, another state, with opposed spins and no net moment, has a gap of 0.21 eV.", "Occupations of the d shells' natural orbitals, out of 1 for each spin, with U = 1.7 eV on Mn: Mn1, majority 0.99, 0.98 × 2, 0.59, 0.56 and minority 0.28, 0.25, 0.11, 0.10, 0.09; Mn2, majority 0.94, 0.92, 0.53, 0.52, 0.50 and minority 0.39, 0.37 × 2, 0.27 × 2.", "The electrons with a U may settle in several states, and this is the lowest that a search found in this cell.", "It has no gap, as the valence and conduction bands overlap, by at least 0.07 eV.", "The crystal comes out as a metal with its U, which suits insulators: a U favours moments, and an order of charges or orbitals that would open a gap can be missed."]}, "run_times": {"relaxation_and_ground_state": ["The learned potential PET-OMat, first guess at the structure, which DFT may not use (12 atoms): 6 s on 4 vCPUs (AMD EPYC).", "r²SCAN+U single point (12 atoms, 60 k-points, spin-polarised): 28 s on 4 vCPUs (AMD EPYC).", "r²SCAN+U single point, 3 runs (spin-polarised, light settings): from 14 s (12 atoms, 160 k-points) to 25 s (24 atoms, 108 k-points) on 16 vCPUs (AMD EPYC), summing to 61 s.", "r²SCAN+U search for the lowest filling of the orbitals, 2 runs (12 atoms, 18 k-points, spin-polarised, light settings): 9 to 11 s each on 4 vCPUs (AMD EPYC).", "r²SCAN+U single point, 14 runs (12 atoms): from 7 s (45 k-points, spin-polarised, light settings) to 21 s (60 k-points, spin-polarised) on 4 vCPUs (AMD EPYC), summing to 3.2 min.", "r²SCAN+U single point, 19 runs (spin-polarised): from 8 s (12 atoms, 192 k-points, light settings) to 30 s (24 atoms, 288 k-points) on 16 vCPUs (AMD EPYC), summing to 4.1 min.", "r²SCAN+U relaxation, 3 runs (spin-polarised): from 23 s (12 atoms, 288 k-points, 7 steps) to 29 s (12 atoms, 288 k-points, 6 steps) on 16 vCPUs (AMD EPYC), summing to 75 s.", "r²SCAN+U single point with band energies, 5 runs (12 atoms, 576 k-points, spin-polarised): from 18 s (bands at 25 k-points) to 31 s (bands at 382 k-points) on 16 vCPUs (AMD EPYC), summing to 1.8 min.", "Together these used 2.5 vCPU-hours."]}}